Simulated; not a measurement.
{"formula": "Ge2SiS4", "space_group": "P2_1/c", "property": "point defect", "of": {"defect": "S on Si's site"}, "method": {"name": "r²SCAN+rVV10 supercell at one k-point, searched from several starting structures in PBEsol, corrected for its size, and set against HSE06's band edges", "program": "VASP 6.6.1, with our DFT code for the band edges and the permittivity, and pydefect 0.10.1 for the correction", "known_error": "This sort of defect wasn't checked systematically, but donors' levels deeper than 0.1 eV were 0.4 eV from measured ones on average, and anion vacancies' 0.6 eV, and localised holes were up to 0.8 eV too deep; formation energies were 0.5 eV off for Schottky and Frenkel pairs, nearly all in halides, and a like calculation of neutral oxygen vacancies was 0.8 eV off."}, "notes": ["Charges from +2 to −2 were calculated, in a supercell of 56 atoms whose images lie 10.9 Å apart. There, at one mean-value k-point, away from Γ, VASP relaxed 20 defect structures with PBEsol, and then, with r²SCAN+rVV10, the best at each charge that the defect held. A relaxation stops, often at its first step in the second functional, once it is predicted to gain under 4 meV more in the first or 8 meV in the second, and that gain is counted. One that runs out of steps may have up to 50 meV left. The size correction (after Kumagai and Oba) uses a static permittivity of 11.1 to 12.5 by axis.", "The remaining notes are on the crystal's structure and ground state.", "The gap in r²SCAN+rVV10 is typically 20 to 30% too narrow, by our tests."], "caution": "Some of these results are doubtful; see the notes after them.", "values": {"host_band_gap_eV": 3.04, "stable_charges": [2, 0, -1, -2], "transition_levels": [{"charges": "+2/0", "above_valence_band_eV": 0.86, "below_conduction_band_eV": 2.18}, {"charges": "0/-1", "above_valence_band_eV": null, "below_conduction_band_eV": null}, {"charges": "-1/-2", "above_valence_band_eV": 1.68, "below_conduction_band_eV": 1.36, "kind": "hole localised at the defect"}], "formation_energy_with_fermi_level_at_valence_band_top_eV": {"+2": 1.29, "+1": 2.59, "0": 3.02, "-1": 4.15, "-2": 5.83}, "formation_energy_with_fermi_level_in_mid_gap_eV": 2.63, "growth_for_these_energies": {"favours_the_defect": "most", "chemical_potentials_from_elements_at_0_K_eV": {"S": -0.6, "Si": -1.06}, "in_equilibrium_with": ["the phases into which the crystal would decompose, in its place", "elemental Ge", "solid GeSiS₄ from Alexandria", "solid GeS₂ from the Materials Project"]}, "opposite_growth": {"chemical_potentials_from_elements_at_0_K_eV": {"S": -0.6, "Si": -1.06}, "in_equilibrium_with": ["the phases into which the crystal would decompose, in its place", "elemental Ge", "solid GeSiS₄ from Alexandria", "solid SiS₂ from the Materials Project"], "adds_to_formation_energy_eV": 0.01}, "unpaired_electrons": {"+2": 0, "0": 0, "-1": 1, "-2": 0}}, "structure": {"cell": {"a": 8.015, "b": 8.38, "c": 10.923, "beta": 117.37}, "sites": [["Ge", "4e", 0.0347, 0.1679, 0.2803], ["Ge", "4e", 0.4754, 0.747, 0.9026], ["Si", "4e", 0.1997, 0.7179, 0.5298], ["S", "4e", 0.0659, 0.1902, 0.6043], ["S", "4e", 0.1939, 0.6237, 0.7101], ["S", "4e", 0.2487, 0.5411, 0.4064], ["S", "4e", 0.4319, 0.6296, 0.0857]], "relaxed_in": "r²SCAN+rVV10", "starting_structure": "a guess, made by putting other elements into another crystal's structure, and relaxing or resizing it with learned potentials"}, "ground_state": {"method": "r²SCAN+rVV10", "program": "our DFT code", "energy_above_hull_meV_per_atom": 56, "magnetic_order": "none"}, "notes_on_the_results": {"notes": ["Aligned by the mean electrostatic potential, HSE06's valence-band top lies 0.28 eV below r²SCAN+rVV10's, and its conduction-band bottom 0.27 eV above r²SCAN+rVV10's, whose gap is 2.49 eV with the supercell's settings. Unless it is said below, a deep level stays put while those edges move, so its depth changes by that edge's shift.", "The level (+2/0) takes more than one electron at once (negative U), and there the charge +1 lies 0.43 eV higher. The level (0/−1) isn't settled, since if the localised hole comes out too deep, it comes out too near the valence band. The crossing (0/−2) doesn't depend on that, and lies 1.41 eV above the valence-band top. At the level (−1/−2) the hole is localised on a single S (one with 2 S neighbours). Its energy is taken from the orbital that it empties, in the distorted cell with that orbital filled, since r²SCAN would spread it out, and moves with the valence-band top from r²SCAN to HSE06. In our tests holes that spread this far over their neighbours came out 0.2 to 0.3 eV too deep in a cell of the usual size.", "At a charge of +2, it has 3 S at 2.02 to 2.11 Å, where Si had 4 S at 2.10 to 2.16 Å (of which 1 S is now 3.14 Å away), and lies 0.9 Å off the site, and one S atom has moved 1.8 Å off its site, and two S have formed a bond of 2.03 Å. At a charge of 0, it has 3 S at 2.02 to 2.14 Å, where Si had 4 S at 2.10 to 2.16 Å (of which 1 S is now 2.97 Å away), and lies 0.7 Å off the site, and one S atom has moved 1.0 Å away from the defect's site. At a charge of −2, it has 2 S at 2.02 Å, where Si had 4 S at 2.10 to 2.16 Å (of which 2 S are now 2.89 to 3.27 Å away), and lies 1.0 Å off the site. At a charge of −1 the defect has the localised hole. 34% of its orbital is on one S, with 32% in all on three more S and 6% on one Ge, up to 5.1 Å away. The first S's 2 bonds to S, of 2.02 Å, shorten by 0.03 Å. The S moves 0.33 Å relative to those neighbours. Another bond of 2.48 Å, between one Ge and one S, lengthens by 0.32 Å.", "These energies put the crystal 56 meV per atom above its competing phases of other formulas, so it is taken as level with them, which narrows the chemical potentials' range or fixes them.", "The following capture's numbers are only for information, and aren't settled, since the carrier is loosely trapped, and in GaN such a one's emission came out 0.8 eV too low. At a charge of −1 the defect can capture an electron from the conduction-band bottom, which frees 1.36 eV. The atoms then move, by 5.4 amu^½ Å in mass-weighted distance, and give 0.54 eV to phonons, so the emission peaks at 0.83 eV. Of that relaxation, 0.20 eV is the correction for the cell's size, mostly for the ions' polarisation beyond it. The motion and its forces are only those within the cell. By the forces that set off that motion, the phonons' mean energy is 25 meV, and so the Huang–Rhys factor is 22. That makes the band 0.27 eV wide at half its height in the cold, and 0.41 eV at 300 K. The two states' parabolas cross 0.32 eV up, which is the classical barrier to capture without light. Any error in HSE06's gap passes into these energies.", "These numbers aren't settled, and are only for information. Counted from the valence-band top, the runs put the level (0/−1) at 1.13 eV.", "With the Fermi level less than 0.13 eV below the conduction-band bottom its energy is below zero, so it would form until it had pushed the Fermi level back. No growth is in equilibrium with so unstable a crystal. Its own atoms' chemical potentials are on average 0.06 eV higher than those that are used, and one element's may be many times that, which would shift the formation energies, but not the levels.", "The charge −1 is stable by only 0.28 eV, which is within this method's error, so it may not be stable at all. Only the nearest neighbours are listed, so longer bonds may be left out. HSE06 often makes so wide a gap too narrow, by a few tenths of an eV or, in the widest, by over 2 eV, so levels may lie further from one edge or both than is given, and one just inside the true gap may be missed. The edges' error also passes into the formation energies of charged states, and of those with a shallow or localised carrier."]}, "run_times": {"this_property": ["Our DFT code, r²SCAN single point (28 atoms, 16 k-points): 12 s on 4 vCPUs (AMD EPYC).", "Our DFT code, r²SCAN single point (28 atoms, 60 k-points): 12 s on 16 vCPUs (AMD EPYC).", "Our DFT code, r²SCAN single point with band energies, 3 runs (28 atoms, 16 k-points): from 14 s (bands at 34 k-points) to 20 s (bands at 50 k-points) on 16 vCPUs (AMD EPYC), summing to 51 s.", "Our DFT code, HSE06 single point with band energies (28 atoms, 20 k-points, bands at 3 k-points): 3.9 min on 32 vCPUs (AMD EPYC).", "Our DFT code, r²SCAN single point with band energies (28 atoms, 30 k-points, bands at 4 k-points): 8 s on 16 vCPUs (AMD EPYC).", "Our DFT code, r²SCAN DFPT Γ-point phonons, permittivity and Born charges with their ground state (28 atoms, 24 k-points, further k-points of its own for the field's response): 1.9 min on 16 vCPUs (AMD EPYC).", "pydefect, finite-size charge corrections, 25 runs: 2 to 5 s each on 4 vCPUs (AMD EPYC), summing to 61 s.", "Its runs, timed or not, include those on the perfect crystal, and any on an element, but not those behind its hull of competing phases."]}}